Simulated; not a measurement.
{"formula": "Ag2Ga2Te3S", "space_group": "C2", "property": "second-order optical susceptibility", "method": {"name": "r²SCAN perturbation theory to third order, for the electrons at low frequency with the ions held, on the structure from r²SCAN+rVV10", "program": "The DFT code, with our own scripts for the figures over directions", "known_error": "In our tests on CdTe, ZnGeP₂, GaAs and ZnO, whose gaps in r²SCAN are under 1.5 eV, the largest entries were 1.2, 1.2, 1.35 and 3.2 times those measured with infrared light (ZnO's by Zu et al., arXiv:2304.14532), and a smaller entry was far rougher."}, "notes": ["The response has local fields but no excitons, and keeps r²SCAN's own gap, which is about 1.0 eV on its k-mesh, though a mesh can miss the band edges.", "d is half of χ⁽²⁾, in Voigt's notation with x along a, y along b and z normal to both. Symmetry, and Kleinman's at low frequency, gives the entries that aren't listed, and all change sign in the inverted crystal.", "A powder's d is Kurtz and Perry's root mean square over orientations, which ignores phase matching. The largest d is a size, without its sign.", "The values leave out spin–orbit coupling.", "The remaining notes are on the crystal's structure and ground state.", "r²SCAN+rVV10 puts Cu's and Ag's filled d levels too high, so such a compound's gap is typically 0.6 to 1.1 eV too narrow, and can close.", "With spin–orbit coupling a gap in r²SCAN+rVV10 is usually too narrow, so it needn't be nearer the real one than the gap without."], "values": {"powder_d_pm_per_V": 83.5, "largest_d_with_pump_and_harmonic_polarised_alike_pm_per_V": 116, "light_polarised_for_that_d": "at θ = 42° from z and φ = 61° from x", "d_pm_per_V": {"d14": 73.0, "d16": -66.6, "d23": 66.2, "d22": 10.7}, "refractive_indices_for_light_polarised": {"at θ = 67° from z and φ = 180° from x": 2.981, "along b": 3.003, "at θ = 23° from z and φ = 0° from x": 3.012}, "miller_ratio_pm_per_V": 0.164}, "structure": {"cell": {"a": 12.958, "b": 6.262, "c": 6.096, "beta": 116.7}, "sites": [["Ag", "4c", 0.1103, 0, 0.8224], ["Ga", "4c", 0.1204, 0.469, 0.3841], ["Te", "2a", 0, 0.7094, 0], ["Te", "4c", 0.2462, 0.2209, 0.2574], ["S", "2b", 0, 0.276, 0.5]], "relaxed_in": "r²SCAN+rVV10", "starting_structure": "a calculated one, made by putting other elements into a structure from the Materials Project or the Crystallography Open Database and relaxing it with the learned potential PET-OMat"}, "ground_state": {"method": "r²SCAN+rVV10", "program": "dft", "energy_above_hull_meV_per_atom": 20, "magnetic_order": "none"}, "notes_on_the_results": {"notes": ["Miller's ratio is the powder's d over the cube of the mean linear susceptibility. The run bounds its own numerical error at 0.04 pm/V in an entry of d."]}, "run_times": {"this_property": ["r²SCAN DFPT Raman tensors and χ⁽²⁾ with their ground state (8 atoms, 4×4×4 k-mesh, 7×7×7 k-mesh for the density and further k-points of its own for the field's response): 21 min on 16 vCPUs (AMD EPYC)."]}}